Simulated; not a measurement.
{"material": "amorphous Hf₂Nd₂O₇ on 4H-SiC", "family": "amorphous insulators on GaN and silicon carbide", "design": {"channel": "4H-SiC", "host": "Nd", "guest": "Hf", "share": 0.5, "nitrogen": 0}, "what": "one periodic stack of partly crystallised Hf₂Nd₂O₇ and 4H-SiC(0001), with two interfaces", "formula": "Hf16Nd16C120H24O68Si120", "method": "Quenched from the melt with the learned potential PET-MAD, and partly relaxed in r²SCAN (our DFT code) with the channel's inner planes held. The barriers use this stack's line-up, HSE06 edges for the channel, and dielectric-dependent PBE0 edges for the vibrating glass. The channel is two mirrored halves, whose backs are capped with hydrogen and face each other across a gap.", "check_against_measurements": {"summary": "Barriers for holes were compared with 18 photoemission values from three groups, mostly of simple oxides on GaN. A change of insulator within one group's values was 0.63 eV off, against 1.03 eV for predicting no change, but among the metal oxides alone it was hardly better than predicting no change. Barriers for electrons failed the same check (1.6 eV off, no better than no change), and oxynitrides, the interface's own dipole and the other properties are unchecked.", "properties": {"barrier for holes": {"bar": "missed, with an error in a change of 0.63 eV, where 0.5 was allowed and predicting no change gives 1.03", "least_change_taken_as_resolved": "0.65 eV"}}, "failed": {"barrier for electrons": "an error in a change of 1.63 eV, against a bar of 0.50 and 1.60 for predicting no change"}}, "known_limit": "Against 12 measured cases on GaN and SiC, ten of this method's conduction edges were within about 0.8 eV, as often high as low. MgO's was about 3 eV too low, and that of an oxide of Al and Ti 1.5 eV too high. So a change in the barrier for electrons between insulators was no better than predicting none. Where our DFT code holds a lanthanide's 4f shell in the core, it uses pslibrary's PAW files with an added f projector. That projector was set by agreement with VASP, so a repeat in VASP isn't wholly independent.", "caveats": ["The learned potential treated Nd as La. DFT has Nd with its 4f shell in the core, so the edges leave out any 4f levels.", "By our own rule, a cell is partly crystallised if its cations' strongest Bragg peak is over half a perfect crystal's. Glassy ones have 0.15 to 0.4 of it, and some lie between.", "The hybrid's gaps of these glasses can miss those of real films by about 2 eV either way. Silica's is 9.9 eV against a measured 8.9 (Afanas'ev and Stesmans, 2000), and MgO's barriers on GaN are 2.3 eV for holes and 0.1 for electrons, against a measured 1.2 and 2.8 (Supardan and colleagues, 2019)."], "against_photoemission": "This very pair wasn't compared. In the check's Al₂Hf₂O₇ on 4H-SiC, the insulator's conduction edge over the channel's valence edge is 0.24 eV below one group's measured value, and the barrier for holes is 1.01 eV above one group's measured value. In the check's HfO₂ on 4H-SiC, the insulator's conduction edge over the channel's valence edge is 0.23 eV above one group's measured value, and the barrier for holes is 0.57 eV above one group's measured value. This design may miss by another amount.", "quench_ps": 13.8, "partly_crystallised": true, "strongest_bragg_peak_of_the_cations": 0.673, "barriers_ev": {"electrons": 0.178, "holes": 2.333}, "r2scan_gap_at_one_k_point_ev": 2.525, "largest_force_left_ev_angstrom": 0.093, "structure_from_learned_potential": {"lattice_angstrom": [[9.228, 5.328, 0.0], [-9.228, 5.328, 0.0], [0.0, 0.0, 44.865]], "sites_fractional": [["Si", 0.9998, 0.5056, 0.6116], ["Si", 0.1754, 0.839, 0.6109], ["Si", 0.9978, 0.998, 0.6117], ["Si", 0.1642, 0.3351, 0.611], ["Si", 0.3322, 0.6699, 0.6103], ["Si", 0.3342, 0.1682, 0.612], ["Si", 0.4936, 0.5018, 0.6103], ["Si", 0.6643, 0.831, 0.6103], ["Si", 0.5044, 0.0013, 0.6098], ["Si", 0.6707, 0.3333, 0.6103], ["Si", 0.824, 0.6593, 0.6108], ["Si", 0.8308, 0.1611, 0.6119], ["C", 0.1669, 0.6694, 0.5967], ["C", 0.3374, 0.0052, 0.5966], ["C", 0.1654, 0.1666, 0.5981], ["C", 0.3285, 0.5002, 0.5963], ["C", 0.4998, 0.8328, 0.5962], ["C", 0.5003, 0.3352, 0.598], ["C", 0.6623, 0.6648, 0.5963], ["C", 0.8332, 0.9979, 0.5969], ["C", 0.6698, 0.1671, 0.5963], ["C", 0.8334, 0.5005, 0.596], ["C", 0.9991, 0.831, 0.5989], ["C", 0.997, 0.3335, 0.5983], ["Si", 0.1665, 0.6671, 0.5547], ["Si", 0.3341, 0.0012, 0.5547], ["Si", 0.1663, 0.1665, 0.5552], ["Si", 0.3323, 0.5, 0.5545], ["Si", 0.4999, 0.8331, 0.5545], ["Si", 0.4999, 0.3334, 0.5552], ["Si", 0.6658, 0.6662, 0.5545], ["Si", 0.8334, 0.9998, 0.5548], ["Si", 0.6676, 0.1669, 0.5546], ["Si", 0.8335, 0.5001, 0.5545], ["Si", 0.9997, 0.8328, 0.5555], ["Si", 0.9991, 0.3333, 0.5554], ["C", 0.1667, 0.5, 0.5408], ["C", 0.3333, 0.8333, 0.5408], ["C", 0.1667, 1.0, 0.5408], ["C", 0.3333, 0.3333, 0.5408], ["C", 0.5, 0.6667, 0.5408], ["C", 0.5, 0.1667, 0.5408], ["C", 0.6667, 0.5, 0.5408], ["C", 0.8333, 0.8333, 0.5408], ["C", 0.6667, 1.0, 0.5408], ["C", 0.8333, 0.3333, 0.5408], ["C", 0.0, 0.6667, 0.5408], ["C", 0.0, 0.1667, 0.5408], ["Si", 0.1667, 0.5, 0.4986], ["Si", 0.3333, 0.8333, 0.4986], ["Si", 0.1667, 1.0, 0.4986], ["Si", 0.3333, 0.3333, 0.4986], ["Si", 0.5, 0.6667, 0.4986], ["Si", 0.5, 0.1667, 0.4986], ["Si", 0.6667, 0.5, 0.4986], ["Si", 0.8333, 0.8333, 0.4986], ["Si", 0.6667, 1.0, 0.4986], ["Si", 0.8333, 0.3333, 0.4986], ["Si", 0.0, 0.6667, 0.4986], ["Si", 0.0, 0.1667, 0.4986], ["C", 0.1667, 0.6667, 0.4845], ["C", 0.3333, 0.0, 0.4845], ["C", 0.1667, 0.1667, 0.4845], ["C", 0.3333, 0.5, 0.4845], ["C", 0.5, 0.8333, 0.4845], ["C", 0.5, 0.3333, 0.4845], ["C", 0.6667, 0.6667, 0.4845], ["C", 0.8333, 0.0, 0.4845], ["C", 0.6667, 0.1667, 0.4845], ["C", 0.8333, 0.5, 0.4845], ["C", 0.0, 0.8333, 0.4845], ["C", 0.0, 0.3333, 0.4845], ["Si", 0.1667, 0.6667, 0.4424], ["Si", 0.3333, 0.0, 0.4424], ["Si", 0.1667, 0.1667, 0.4424], ["Si", 0.3333, 0.5, 0.4424], ["Si", 0.5, 0.8333, 0.4424], ["Si", 0.5, 0.3333, 0.4424], ["Si", 0.6667, 0.6667, 0.4424], ["Si", 0.8333, 0.0, 0.4424], ["Si", 0.6667, 0.1667, 0.4424], ["Si", 0.8333, 0.5, 0.4424], ["Si", 0.0, 0.8333, 0.4424], ["Si", 0.0, 0.3333, 0.4424], ["C", 1.0, 0.5, 0.4285], ["C", 0.1667, 0.8333, 0.4285], ["C", 0.0, 0.0, 0.4285], ["C", 0.1667, 0.3333, 0.4285], ["C", 0.3333, 0.6667, 0.4285], ["C", 0.3333, 0.1667, 0.4285], ["C", 0.5, 0.5, 0.4285], ["C", 0.6667, 0.8333, 0.4285], ["C", 0.5, 1.0, 0.4285], ["C", 0.6667, 0.3333, 0.4285], ["C", 0.8333, 0.6667, 0.4285], ["C", 0.8333, 0.1667, 0.4285], ["Si", 1.0, 0.5, 0.3863], ["Si", 0.1667, 0.8333, 0.3863], ["Si", 0.0, 0.0, 0.3863], ["Si", 0.1667, 0.3333, 0.3863], ["Si", 0.3333, 0.6667, 0.3863], ["Si", 0.3333, 0.1667, 0.3863], ["Si", 0.5, 0.5, 0.3863], ["Si", 0.6667, 0.8333, 0.3863], ["Si", 0.5, 1.0, 0.3863], ["Si", 0.6667, 0.3333, 0.3863], ["Si", 0.8333, 0.6667, 0.3863], ["Si", 0.8333, 0.1667, 0.3863], ["C", 0.1667, 0.6667, 0.3723], ["C", 0.3333, 0.0, 0.3723], ["C", 0.1667, 0.1667, 0.3723], ["C", 0.3333, 0.5, 0.3723], ["C", 0.5, 0.8333, 0.3723], ["C", 0.5, 0.3333, 0.3723], ["C", 0.6667, 0.6667, 0.3723], ["C", 0.8333, 0.0, 0.3723], ["C", 0.6667, 0.1667, 0.3723], ["C", 0.8333, 0.5, 0.3723], ["C", 0.0, 0.8333, 0.3723], ["C", 0.0, 0.3333, 0.3723], ["H", 0.1667, 0.6667, 0.3484], ["H", 0.3333, 0.0, 0.3484], ["H", 0.1667, 0.1667, 0.3484], ["H", 0.3333, 0.5, 0.3484], ["H", 0.5, 0.8333, 0.3484], ["H", 0.5, 0.3333, 0.3484], ["H", 0.6667, 0.6667, 0.3484], ["H", 0.8333, 0.0, 0.3484], ["H", 0.6667, 0.1667, 0.3484], ["H", 0.8333, 0.5, 0.3484], ["H", 0.0, 0.8333, 0.3484], ["H", 0.0, 0.3333, 0.3484], ["Si", 0.0007, 0.5053, 0.0014], ["Si", 0.1701, 0.8363, 1.0], ["Si", 0.0005, 0.9975, 0.0015], ["Si", 0.164, 0.33, 0.0015], ["Si", 0.3301, 0.6667, 0.9997], ["Si", 0.3329, 0.1665, 0.9992], ["Si", 0.4931, 0.4999, 0.9994], ["Si", 0.6678, 0.8356, 0.9987], ["Si", 0.5048, 0.004, 0.9987], ["Si", 0.6698, 0.3377, 0.9995], ["Si", 0.8354, 0.6685, 0.9993], ["Si", 0.8361, 0.1713, 0.0012], ["C", 0.1675, 0.6692, 0.0145], ["C", 0.3379, 0.0034, 0.0133], ["C", 0.1677, 0.1657, 0.0145], ["C", 0.3298, 0.4998, 0.0144], ["C", 0.5001, 0.8347, 0.0125], ["C", 0.4999, 0.3352, 0.0127], ["C", 0.6652, 0.6669, 0.0124], ["C", 0.8334, 0.0014, 0.0138], ["C", 0.6681, 0.1697, 0.0139], ["C", 0.8328, 0.502, 0.0143], ["C", 0.0008, 0.8322, 0.0145], ["C", 0.001, 0.3366, 0.0145], ["Si", 0.1669, 0.6672, 0.0563], ["Si", 0.3345, 0.0008, 0.0557], ["Si", 0.1673, 0.1664, 0.0564], ["Si", 0.3328, 0.5001, 0.0563], ["Si", 0.5, 0.8338, 0.0555], ["Si", 0.5, 0.3336, 0.0556], ["Si", 0.6664, 0.6667, 0.0554], ["Si", 0.8329, 0.9998, 0.0561], ["Si", 0.6665, 0.1671, 0.0561], ["Si", 0.833, 0.5004, 0.0563], ["Si", 0.0, 0.8327, 0.0562], ["Si", 0.0002, 0.334, 0.0566], ["C", 0.1667, 0.5, 0.07], ["C", 0.3333, 0.8333, 0.07], ["C", 0.1667, 1.0, 0.07], ["C", 0.3333, 0.3333, 0.07], ["C", 0.5, 0.6667, 0.07], ["C", 0.5, 0.1667, 0.07], ["C", 0.6667, 0.5, 0.07], ["C", 0.8333, 0.8333, 0.07], ["C", 0.6667, 1.0, 0.07], ["C", 0.8333, 0.3333, 0.07], ["C", 0.0, 0.6667, 0.07], ["C", 0.0, 0.1667, 0.07], ["Si", 0.1667, 0.5, 0.1122], ["Si", 0.3333, 0.8333, 0.1122], ["Si", 0.1667, 1.0, 0.1122], ["Si", 0.3333, 0.3333, 0.1122], ["Si", 0.5, 0.6667, 0.1122], ["Si", 0.5, 0.1667, 0.1122], ["Si", 0.6667, 0.5, 0.1122], ["Si", 0.8333, 0.8333, 0.1122], ["Si", 0.6667, 1.0, 0.1122], ["Si", 0.8333, 0.3333, 0.1122], ["Si", 0.0, 0.6667, 0.1122], ["Si", 0.0, 0.1667, 0.1122], ["C", 0.1667, 0.6667, 0.1263], ["C", 0.3333, 0.0, 0.1263], ["C", 0.1667, 0.1667, 0.1263], ["C", 0.3333, 0.5, 0.1263], ["C", 0.5, 0.8333, 0.1263], ["C", 0.5, 0.3333, 0.1263], ["C", 0.6667, 0.6667, 0.1263], ["C", 0.8333, 0.0, 0.1263], ["C", 0.6667, 0.1667, 0.1263], ["C", 0.8333, 0.5, 0.1263], ["C", 0.0, 0.8333, 0.1263], ["C", 0.0, 0.3333, 0.1263], ["Si", 0.1667, 0.6667, 0.1684], ["Si", 0.3333, 0.0, 0.1684], ["Si", 0.1667, 0.1667, 0.1684], ["Si", 0.3333, 0.5, 0.1684], ["Si", 0.5, 0.8333, 0.1684], ["Si", 0.5, 0.3333, 0.1684], ["Si", 0.6667, 0.6667, 0.1684], ["Si", 0.8333, 0.0, 0.1684], ["Si", 0.6667, 0.1667, 0.1684], ["Si", 0.8333, 0.5, 0.1684], ["Si", 0.0, 0.8333, 0.1684], ["Si", 0.0, 0.3333, 0.1684], ["C", 1.0, 0.5, 0.1823], ["C", 0.1667, 0.8333, 0.1823], ["C", 0.0, 0.0, 0.1823], ["C", 0.1667, 0.3333, 0.1823], ["C", 0.3333, 0.6667, 0.1823], ["C", 0.3333, 0.1667, 0.1823], ["C", 0.5, 0.5, 0.1823], ["C", 0.6667, 0.8333, 0.1823], ["C", 0.5, 1.0, 0.1823], ["C", 0.6667, 0.3333, 0.1823], ["C", 0.8333, 0.6667, 0.1823], ["C", 0.8333, 0.1667, 0.1823], ["Si", 1.0, 0.5, 0.2245], ["Si", 0.1667, 0.8333, 0.2245], ["Si", 0.0, 0.0, 0.2245], ["Si", 0.1667, 0.3333, 0.2245], ["Si", 0.3333, 0.6667, 0.2245], ["Si", 0.3333, 0.1667, 0.2245], ["Si", 0.5, 0.5, 0.2245], ["Si", 0.6667, 0.8333, 0.2245], ["Si", 0.5, 1.0, 0.2245], ["Si", 0.6667, 0.3333, 0.2245], ["Si", 0.8333, 0.6667, 0.2245], ["Si", 0.8333, 0.1667, 0.2245], ["C", 0.1667, 0.6667, 0.2385], ["C", 0.3333, 0.0, 0.2385], ["C", 0.1667, 0.1667, 0.2385], ["C", 0.3333, 0.5, 0.2385], ["C", 0.5, 0.8333, 0.2385], ["C", 0.5, 0.3333, 0.2385], ["C", 0.6667, 0.6667, 0.2385], ["C", 0.8333, 0.0, 0.2385], ["C", 0.6667, 0.1667, 0.2385], ["C", 0.8333, 0.5, 0.2385], ["C", 0.0, 0.8333, 0.2385], ["C", 0.0, 0.3333, 0.2385], ["H", 0.1667, 0.6667, 0.2624], ["H", 0.3333, 0.0, 0.2624], ["H", 0.1667, 0.1667, 0.2624], ["H", 0.3333, 0.5, 0.2624], ["H", 0.5, 0.8333, 0.2624], ["H", 0.5, 0.3333, 0.2624], ["H", 0.6667, 0.6667, 0.2624], ["H", 0.8333, 0.0, 0.2624], ["H", 0.6667, 0.1667, 0.2624], ["H", 0.8333, 0.5, 0.2624], ["H", 0.0, 0.8333, 0.2624], ["H", 0.0, 0.3333, 0.2624], ["Hf", 0.5248, 0.7918, 0.7423], ["O", 0.8003, 0.6405, 0.647], ["O", 0.6368, 0.9016, 0.8971], ["Nd", 0.8098, 0.6664, 0.7464], ["O", 0.0944, 0.4341, 0.9147], ["O", 0.3979, 0.443, 0.7997], ["Nd", 0.4012, 0.0131, 0.6831], ["Nd", 0.8886, 0.3369, 0.6825], ["O", 0.6156, 0.7725, 0.8373], ["Hf", 0.3207, 0.5282, 0.6761], ["O", 0.6751, 0.3392, 0.9624], ["O", 0.7766, 0.6218, 0.8008], ["O", 0.4674, 0.4975, 0.9628], ["O", 0.2627, 0.9587, 0.792], ["O", 0.5993, 0.4286, 0.7383], ["O", 0.1891, 0.7189, 0.8826], ["O", 0.3262, 0.349, 0.6969], ["O", 0.0532, 0.5827, 0.8302], ["O", 0.327, 0.1684, 0.6493], ["O", 0.9184, 0.562, 0.7099], ["Nd", 0.6583, 0.5952, 0.9264], ["O", 0.5918, 0.9514, 0.7737], ["O", 0.6829, 0.3355, 0.6464], ["O", 0.3176, 0.6513, 0.9634], ["O", 0.8258, 0.2729, 0.7446], ["Hf", 0.2081, 0.0006, 0.7483], ["Nd", 0.6067, 0.446, 0.6783], ["Nd", 0.254, 0.9845, 0.8659], ["O", 0.8394, 0.6685, 0.9628], ["Hf", 0.8973, 0.3624, 0.9336], ["O", 0.5723, 0.4956, 0.8536], ["Nd", 0.442, 0.7794, 0.8683], ["O", 0.5289, 0.0231, 0.9613], ["O", 0.1906, 0.0392, 0.7034], ["Hf", 0.5, 0.1839, 0.9358], ["O", 0.876, 0.3203, 0.8525], ["Hf", 0.4801, 0.0277, 0.7946], ["O", 0.8401, 0.7488, 0.8962], ["Hf", 0.0984, 0.1283, 0.9324], ["O", 0.6263, 0.2372, 0.792], ["O", 0.1948, 0.8184, 0.7215], ["Hf", 0.6291, 0.2584, 0.7428], ["O", 0.3297, 0.6686, 0.6467], ["Hf", 0.2892, 0.4902, 0.937], ["O", 0.6176, 0.2366, 0.6993], ["Hf", 0.0628, 0.499, 0.8698], ["Nd", 0.3762, 0.4389, 0.7477], ["O", 0.0021, 0.8924, 0.7633], ["O", 0.8422, 0.1839, 0.9644], ["O", 0.9774, 0.1427, 0.6995], ["O", 0.9967, 0.9994, 0.6496], ["Hf", 0.1636, 0.1731, 0.677], ["Nd", 0.0377, 0.7444, 0.9255], ["O", 0.7036, 0.198, 0.916], ["Nd", 0.0261, 0.7666, 0.8095], ["O", 0.045, 0.9695, 0.8367], ["O", 0.0055, 0.9939, 0.9655], ["Hf", 0.122, 0.6193, 0.734], ["Nd", 0.8984, 0.3766, 0.8001], ["O", 0.9923, 0.5094, 0.9649], ["O", 0.4697, 0.9925, 0.8382], ["O", 0.2205, 0.1884, 0.7599], ["O", 0.4376, 0.5868, 0.9036], ["O", 0.8874, 0.486, 0.9004], ["O", 0.9964, 0.5947, 0.769], ["Nd", 0.0024, 0.7606, 0.6766], ["O", 0.4348, 0.0651, 0.8991], ["O", 0.829, 0.1418, 0.6487], ["O", 0.9987, 0.5184, 0.6478], ["O", 0.1571, 0.3155, 0.9646], ["O", 0.4361, 0.0763, 0.7464], ["O", 0.334, 0.1641, 0.9619], ["O", 0.3152, 0.6677, 0.7537], ["O", 0.6708, 0.9535, 0.7132], ["Nd", 0.6511, 0.2831, 0.8698], ["O", 0.9096, 0.092, 0.915], ["Hf", 0.5912, 0.6011, 0.8154], ["O", 0.9903, 0.2258, 0.7911], ["Nd", 0.8552, 0.9281, 0.8713], ["O", 0.5158, 0.0021, 0.6455], ["O", 0.4747, 0.5059, 0.6469], ["O", 0.2002, 0.8563, 0.6471], ["Hf", 0.7963, 0.9545, 0.6783], ["Nd", 0.1822, 0.2094, 0.8116], ["O", 0.3285, 0.2208, 0.8525], ["O", 0.1494, 0.4903, 0.704], ["O", 0.2329, 0.4579, 0.858], ["Hf", 0.3761, 0.4015, 0.875], ["O", 0.6732, 0.8484, 0.9618], ["O", 0.1776, 0.8389, 0.9643], ["O", 0.8355, 0.8175, 0.7027], ["O", 0.67, 0.8305, 0.6466], ["O", 0.1682, 0.339, 0.6486], ["Hf", 0.7023, 0.0124, 0.9344], ["O", 0.6011, 0.6864, 0.7648], ["Nd", 0.8877, 0.09, 0.7496], ["O", 0.4682, 0.639, 0.7077], ["O", 0.1105, 0.9903, 0.9048], ["O", 0.2635, 0.3055, 0.9125], ["O", 0.5445, 0.3536, 0.9072]]}, "structure_after_r2scan": {"lattice_angstrom": [[9.228, 5.328, 0.0], [-9.228, 5.328, 0.0], [0.0, 0.0, 44.865]], "sites_fractional": [["Si", 0.9997, 0.5039, 0.6117], ["Si", 0.1756, 0.8373, 0.611], ["Si", 0.9969, 0.9954, 0.6115], ["Si", 0.1649, 0.3337, 0.6106], ["Si", 0.3329, 0.6678, 0.6103], ["Si", 0.3343, 0.1659, 0.6114], ["Si", 0.4954, 0.4999, 0.6105], ["Si", 0.6647, 0.8305, 0.6107], ["Si", 0.504, 0.9994, 0.6103], ["Si", 0.6703, 0.3326, 0.6106], ["Si", 0.8258, 0.659, 0.6109], ["Si", 0.8311, 0.1605, 0.6122], ["C", 0.1673, 0.6678, 0.5968], ["C", 0.3374, 0.0031, 0.5965], ["C", 0.1651, 0.1647, 0.5981], ["C", 0.3302, 0.4988, 0.5964], ["C", 0.5002, 0.8316, 0.5964], ["C", 0.5003, 0.3334, 0.5979], ["C", 0.6634, 0.6644, 0.5967], ["C", 0.8331, 0.997, 0.5971], ["C", 0.6693, 0.1661, 0.5968], ["C", 0.8333, 0.4993, 0.5961], ["C", 0.9997, 0.8299, 0.5987], ["C", 0.9977, 0.3326, 0.5984], ["Si", 0.1665, 0.6668, 0.5549], ["Si", 0.3343, 0.0008, 0.5547], ["Si", 0.1662, 0.166, 0.5551], ["Si", 0.3326, 0.4998, 0.5545], ["Si", 0.5, 0.8329, 0.5547], ["Si", 0.5001, 0.3332, 0.5551], ["Si", 0.6659, 0.6661, 0.5547], ["Si", 0.8333, 0.9996, 0.5549], ["Si", 0.6676, 0.1667, 0.5549], ["Si", 0.8335, 0.4999, 0.5546], ["Si", 0.9997, 0.8324, 0.5554], ["Si", 0.9991, 0.3332, 0.5554], ["C", 0.1667, 0.5, 0.5408], ["C", 0.3333, 0.8333, 0.5408], ["C", 0.1667, 1.0, 0.5408], ["C", 0.3333, 0.3333, 0.5408], ["C", 0.5, 0.6667, 0.5408], ["C", 0.5, 0.1667, 0.5408], ["C", 0.6667, 0.5, 0.5408], ["C", 0.8333, 0.8333, 0.5408], ["C", 0.6667, 1.0, 0.5408], ["C", 0.8333, 0.3333, 0.5408], ["C", 0.0, 0.6667, 0.5408], ["C", 0.0, 0.1667, 0.5408], ["Si", 0.1667, 0.5, 0.4986], ["Si", 0.3333, 0.8333, 0.4986], ["Si", 0.1667, 1.0, 0.4986], ["Si", 0.3333, 0.3333, 0.4986], ["Si", 0.5, 0.6667, 0.4986], ["Si", 0.5, 0.1667, 0.4986], ["Si", 0.6667, 0.5, 0.4986], ["Si", 0.8333, 0.8333, 0.4986], ["Si", 0.6667, 1.0, 0.4986], ["Si", 0.8333, 0.3333, 0.4986], ["Si", 0.0, 0.6667, 0.4986], ["Si", 0.0, 0.1667, 0.4986], ["C", 0.1667, 0.6667, 0.4845], ["C", 0.3333, 0.0, 0.4845], ["C", 0.1667, 0.1667, 0.4845], ["C", 0.3333, 0.5, 0.4845], ["C", 0.5, 0.8333, 0.4845], ["C", 0.5, 0.3333, 0.4845], ["C", 0.6667, 0.6667, 0.4845], ["C", 0.8333, 0.0, 0.4845], ["C", 0.6667, 0.1667, 0.4845], ["C", 0.8333, 0.5, 0.4845], ["C", 0.0, 0.8333, 0.4845], ["C", 0.0, 0.3333, 0.4845], ["Si", 0.1667, 0.6667, 0.4424], ["Si", 0.3333, 0.0, 0.4424], ["Si", 0.1667, 0.1667, 0.4424], ["Si", 0.3333, 0.5, 0.4424], ["Si", 0.5, 0.8333, 0.4424], ["Si", 0.5, 0.3333, 0.4424], ["Si", 0.6667, 0.6667, 0.4424], ["Si", 0.8333, 0.0, 0.4424], ["Si", 0.6667, 0.1667, 0.4424], ["Si", 0.8333, 0.5, 0.4424], ["Si", 0.0, 0.8333, 0.4424], ["Si", 0.0, 0.3333, 0.4424], ["C", 1.0, 0.5, 0.4285], ["C", 0.1667, 0.8333, 0.4285], ["C", 0.0, 0.0, 0.4285], ["C", 0.1667, 0.3333, 0.4285], ["C", 0.3333, 0.6667, 0.4285], ["C", 0.3333, 0.1667, 0.4285], ["C", 0.5, 0.5, 0.4285], ["C", 0.6667, 0.8333, 0.4285], ["C", 0.5, 1.0, 0.4285], ["C", 0.6667, 0.3333, 0.4285], ["C", 0.8333, 0.6667, 0.4285], ["C", 0.8333, 0.1667, 0.4285], ["Si", 1.0, 0.5, 0.3863], ["Si", 0.1667, 0.8333, 0.3863], ["Si", 0.0, 0.0, 0.3863], ["Si", 0.1667, 0.3333, 0.3863], ["Si", 0.3333, 0.6667, 0.3863], ["Si", 0.3333, 0.1667, 0.3863], ["Si", 0.5, 0.5, 0.3863], ["Si", 0.6667, 0.8333, 0.3863], ["Si", 0.5, 1.0, 0.3863], ["Si", 0.6667, 0.3333, 0.3863], ["Si", 0.8333, 0.6667, 0.3863], ["Si", 0.8333, 0.1667, 0.3863], ["C", 0.1667, 0.6667, 0.3723], ["C", 0.3333, 0.0, 0.3723], ["C", 0.1667, 0.1667, 0.3723], ["C", 0.3333, 0.5, 0.3723], ["C", 0.5, 0.8333, 0.3723], ["C", 0.5, 0.3333, 0.3723], ["C", 0.6667, 0.6667, 0.3723], ["C", 0.8333, 0.0, 0.3723], ["C", 0.6667, 0.1667, 0.3723], ["C", 0.8333, 0.5, 0.3723], ["C", 0.0, 0.8333, 0.3723], ["C", 0.0, 0.3333, 0.3723], ["H", 0.1667, 0.6667, 0.3484], ["H", 0.3333, 0.0, 0.3484], ["H", 0.1667, 0.1667, 0.3484], ["H", 0.3333, 0.5, 0.3484], ["H", 0.5, 0.8333, 0.3484], ["H", 0.5, 0.3333, 0.3484], ["H", 0.6667, 0.6667, 0.3484], ["H", 0.8333, 0.0, 0.3484], ["H", 0.6667, 0.1667, 0.3484], ["H", 0.8333, 0.5, 0.3484], ["H", 0.0, 0.8333, 0.3484], ["H", 0.0, 0.3333, 0.3484], ["Si", 0.0009, 0.5053, 0.0013], ["Si", 0.1686, 0.8352, 0.9993], ["Si", 0.9999, 0.997, 0.0013], ["Si", 0.1628, 0.3282, 0.0014], ["Si", 0.329, 0.6652, 0.9997], ["Si", 0.3331, 0.166, 0.9992], ["Si", 0.4922, 0.4981, 0.9996], ["Si", 0.6671, 0.836, 0.9988], ["Si", 0.5034, 0.0039, 0.9978], ["Si", 0.6707, 0.3369, 1.0], ["Si", 0.835, 0.6678, 0.9991], ["Si", 0.8355, 0.1699, 0.0008], ["C", 0.1674, 0.669, 0.0144], ["C", 0.3368, 0.0021, 0.0129], ["C", 0.1673, 0.1648, 0.0144], ["C", 0.3289, 0.4983, 0.0145], ["C", 0.4992, 0.8344, 0.0121], ["C", 0.5003, 0.3343, 0.0128], ["C", 0.6647, 0.6668, 0.0121], ["C", 0.8331, 0.0009, 0.0137], ["C", 0.6677, 0.1681, 0.0138], ["C", 0.8334, 0.5022, 0.0144], ["C", 0.0, 0.8319, 0.0143], ["C", 0.0003, 0.3358, 0.0143], ["Si", 0.1668, 0.6672, 0.0562], ["Si", 0.3343, 0.0004, 0.0555], ["Si", 0.1673, 0.1662, 0.0563], ["Si", 0.3323, 0.4996, 0.0562], ["Si", 0.4997, 0.8338, 0.0553], ["Si", 0.4999, 0.3333, 0.0556], ["Si", 0.6663, 0.6667, 0.0553], ["Si", 0.8328, 0.9998, 0.056], ["Si", 0.6664, 0.1666, 0.0559], ["Si", 0.8332, 0.5006, 0.0562], ["Si", 0.9999, 0.8325, 0.056], ["Si", 0.0, 0.3339, 0.0564], ["C", 0.1667, 0.5, 0.07], ["C", 0.3333, 0.8333, 0.07], ["C", 0.1667, 1.0, 0.07], ["C", 0.3333, 0.3333, 0.07], ["C", 0.5, 0.6667, 0.07], ["C", 0.5, 0.1667, 0.07], ["C", 0.6667, 0.5, 0.07], ["C", 0.8333, 0.8333, 0.07], ["C", 0.6667, 1.0, 0.07], ["C", 0.8333, 0.3333, 0.07], ["C", 0.0, 0.6667, 0.07], ["C", 0.0, 0.1667, 0.07], ["Si", 0.1667, 0.5, 0.1122], ["Si", 0.3333, 0.8333, 0.1122], ["Si", 0.1667, 1.0, 0.1122], ["Si", 0.3333, 0.3333, 0.1122], ["Si", 0.5, 0.6667, 0.1122], ["Si", 0.5, 0.1667, 0.1122], ["Si", 0.6667, 0.5, 0.1122], ["Si", 0.8333, 0.8333, 0.1122], ["Si", 0.6667, 1.0, 0.1122], ["Si", 0.8333, 0.3333, 0.1122], ["Si", 0.0, 0.6667, 0.1122], ["Si", 0.0, 0.1667, 0.1122], ["C", 0.1667, 0.6667, 0.1263], ["C", 0.3333, 0.0, 0.1263], ["C", 0.1667, 0.1667, 0.1263], ["C", 0.3333, 0.5, 0.1263], ["C", 0.5, 0.8333, 0.1263], ["C", 0.5, 0.3333, 0.1263], ["C", 0.6667, 0.6667, 0.1263], ["C", 0.8333, 0.0, 0.1263], ["C", 0.6667, 0.1667, 0.1263], ["C", 0.8333, 0.5, 0.1263], ["C", 0.0, 0.8333, 0.1263], ["C", 0.0, 0.3333, 0.1263], ["Si", 0.1667, 0.6667, 0.1684], ["Si", 0.3333, 0.0, 0.1684], ["Si", 0.1667, 0.1667, 0.1684], ["Si", 0.3333, 0.5, 0.1684], ["Si", 0.5, 0.8333, 0.1684], ["Si", 0.5, 0.3333, 0.1684], ["Si", 0.6667, 0.6667, 0.1684], ["Si", 0.8333, 0.0, 0.1684], ["Si", 0.6667, 0.1667, 0.1684], ["Si", 0.8333, 0.5, 0.1684], ["Si", 0.0, 0.8333, 0.1684], ["Si", 0.0, 0.3333, 0.1684], ["C", 1.0, 0.5, 0.1823], ["C", 0.1667, 0.8333, 0.1823], ["C", 0.0, 0.0, 0.1823], ["C", 0.1667, 0.3333, 0.1823], ["C", 0.3333, 0.6667, 0.1823], ["C", 0.3333, 0.1667, 0.1823], ["C", 0.5, 0.5, 0.1823], ["C", 0.6667, 0.8333, 0.1823], ["C", 0.5, 1.0, 0.1823], ["C", 0.6667, 0.3333, 0.1823], ["C", 0.8333, 0.6667, 0.1823], ["C", 0.8333, 0.1667, 0.1823], ["Si", 1.0, 0.5, 0.2245], ["Si", 0.1667, 0.8333, 0.2245], ["Si", 0.0, 0.0, 0.2245], ["Si", 0.1667, 0.3333, 0.2245], ["Si", 0.3333, 0.6667, 0.2245], ["Si", 0.3333, 0.1667, 0.2245], ["Si", 0.5, 0.5, 0.2245], ["Si", 0.6667, 0.8333, 0.2245], ["Si", 0.5, 1.0, 0.2245], ["Si", 0.6667, 0.3333, 0.2245], ["Si", 0.8333, 0.6667, 0.2245], ["Si", 0.8333, 0.1667, 0.2245], ["C", 0.1667, 0.6667, 0.2385], ["C", 0.3333, 0.0, 0.2385], ["C", 0.1667, 0.1667, 0.2385], ["C", 0.3333, 0.5, 0.2385], ["C", 0.5, 0.8333, 0.2385], ["C", 0.5, 0.3333, 0.2385], ["C", 0.6667, 0.6667, 0.2385], ["C", 0.8333, 0.0, 0.2385], ["C", 0.6667, 0.1667, 0.2385], ["C", 0.8333, 0.5, 0.2385], ["C", 0.0, 0.8333, 0.2385], ["C", 0.0, 0.3333, 0.2385], ["H", 0.1667, 0.6667, 0.2624], ["H", 0.3333, 0.0, 0.2624], ["H", 0.1667, 0.1667, 0.2624], ["H", 0.3333, 0.5, 0.2624], ["H", 0.5, 0.8333, 0.2624], ["H", 0.5, 0.3333, 0.2624], ["H", 0.6667, 0.6667, 0.2624], ["H", 0.8333, 0.0, 0.2624], ["H", 0.6667, 0.1667, 0.2624], ["H", 0.8333, 0.5, 0.2624], ["H", 0.0, 0.8333, 0.2624], ["H", 0.0, 0.3333, 0.2624], ["Hf", 0.5235, 0.7771, 0.7432], ["O", 0.8061, 0.6429, 0.6473], ["O", 0.629, 0.887, 0.8977], ["Nd", 0.8142, 0.6582, 0.7463], ["O", 0.0956, 0.4285, 0.9139], ["O", 0.3994, 0.4153, 0.7974], ["Nd", 0.3978, 0.0235, 0.6815], ["Nd", 0.8868, 0.3338, 0.6817], ["O", 0.6131, 0.7479, 0.8379], ["Hf", 0.3221, 0.5221, 0.6756], ["O", 0.6809, 0.3382, 0.9632], ["O", 0.7816, 0.6136, 0.8005], ["O", 0.4649, 0.4935, 0.9633], ["O", 0.2562, 0.9888, 0.7924], ["O", 0.6041, 0.4272, 0.737], ["O", 0.19, 0.7277, 0.8833], ["O", 0.3288, 0.3406, 0.6964], ["O", 0.0635, 0.5913, 0.8293], ["O", 0.3266, 0.1627, 0.6489], ["O", 0.9137, 0.5591, 0.7094], ["Nd", 0.6545, 0.6396, 0.9301], ["O", 0.5377, 0.9169, 0.7744], ["O", 0.6804, 0.3367, 0.6469], ["O", 0.316, 0.647, 0.9633], ["O", 0.8337, 0.2714, 0.744], ["Hf", 0.2035, 0.0002, 0.7459], ["Nd", 0.6208, 0.4574, 0.6788], ["Nd", 0.2584, 0.9903, 0.8676], ["O", 0.8363, 0.6671, 0.9625], ["Hf", 0.9026, 0.3611, 0.934], ["O", 0.5681, 0.4656, 0.8511], ["Nd", 0.4365, 0.7628, 0.8661], ["O", 0.5276, 0.0254, 0.9603], ["O", 0.1786, 0.0224, 0.701], ["Hf", 0.5084, 0.2083, 0.9356], ["O", 0.8813, 0.3379, 0.8518], ["Hf", 0.4672, 0.0283, 0.7953], ["O", 0.8341, 0.7352, 0.8963], ["Hf", 0.0944, 0.1213, 0.9315], ["O", 0.6369, 0.2294, 0.7917], ["O", 0.2058, 0.8139, 0.7215], ["Hf", 0.6342, 0.2571, 0.7425], ["O", 0.3317, 0.6626, 0.6467], ["Hf", 0.2871, 0.485, 0.9375], ["O", 0.6226, 0.2323, 0.6992], ["Hf", 0.0707, 0.5105, 0.8696], ["Nd", 0.3788, 0.4322, 0.7463], ["O", 0.0003, 0.883, 0.7622], ["O", 0.8429, 0.1797, 0.9637], ["O", 0.9787, 0.1407, 0.6984], ["O", 0.9947, 0.9932, 0.6496], ["Hf", 0.1634, 0.1698, 0.6757], ["Nd", 0.0279, 0.7359, 0.9257], ["O", 0.7076, 0.2029, 0.9157], ["Nd", 0.0289, 0.7657, 0.8081], ["O", 0.0359, 0.95, 0.8374], ["O", 0.0024, 0.9943, 0.9652], ["Hf", 0.1241, 0.6109, 0.7333], ["Nd", 0.9055, 0.375, 0.8004], ["O", 0.9961, 0.51, 0.9646], ["O", 0.433, 0.9552, 0.8369], ["O", 0.1915, 0.1804, 0.7544], ["O", 0.4354, 0.5868, 0.9045], ["O", 0.8973, 0.4917, 0.9011], ["O", 0.9984, 0.5906, 0.7681], ["Nd", 0.0063, 0.7557, 0.6767], ["O", 0.4544, 0.1186, 0.8953], ["O", 0.8313, 0.1439, 0.649], ["O", 0.9977, 0.5155, 0.648], ["O", 0.1531, 0.3103, 0.9644], ["O", 0.4311, 0.0874, 0.7463], ["O", 0.3373, 0.1674, 0.9619], ["O", 0.3073, 0.6301, 0.7523], ["O", 0.6873, 0.9427, 0.7178], ["Nd", 0.6769, 0.3327, 0.8734], ["O", 0.9047, 0.0808, 0.9133], ["Hf", 0.5902, 0.5816, 0.8136], ["O", 0.9957, 0.2229, 0.7932], ["Nd", 0.8489, 0.9125, 0.8712], ["O", 0.5136, 0.9979, 0.646], ["O", 0.4792, 0.5004, 0.6473], ["O", 0.2006, 0.8553, 0.6472], ["Hf", 0.7993, 0.9446, 0.6795], ["Nd", 0.1808, 0.1842, 0.8086], ["O", 0.2936, 0.2166, 0.8535], ["O", 0.1435, 0.4821, 0.7019], ["O", 0.2565, 0.4919, 0.8592], ["Hf", 0.3792, 0.4022, 0.8758], ["O", 0.6719, 0.849, 0.9615], ["O", 0.1731, 0.8367, 0.9637], ["O", 0.8356, 0.8006, 0.7017], ["O", 0.6712, 0.831, 0.6472], ["O", 0.1706, 0.3353, 0.6482], ["Hf", 0.6957, 0.014, 0.9332], ["O", 0.6006, 0.6735, 0.7658], ["Nd", 0.9136, 0.105, 0.7481], ["O", 0.4712, 0.6294, 0.7075], ["O", 0.1093, 0.9773, 0.9062], ["O", 0.2631, 0.3002, 0.9122], ["O", 0.5616, 0.3935, 0.9111]]}, "definitions": "The barrier for holes is the channel's valence edge less the insulator's, and that for electrons is the insulator's conduction edge less the channel's. By our own rule, the glass's valence edge passes over one filled level for every 20 anions, which in oxides usually puts it 0.2 to 0.7 eV under the highest, and with nitrogen can put it further. Its conduction edge passes over up to as many empty levels that are spread over fewer than ten atoms.", "run_times": ["r²SCAN and HSE06 on the channel's crystal in our DFT code (8 atoms): 8 s on 16 vCPUs (Intel Xeon).", "melt, quench and vibrations of the glass with PET-MAD, 6 runs (99 atoms): 936 to 2,551 s each on 4 vCPUs (AMD EPYC, Intel Xeon).", "r²SCAN relaxation of the glass in our DFT code, 6 runs (99 atoms): 188 to 785 s each on 16 vCPUs (AMD EPYC, Intel Xeon).", "levels of the glass in our DFT code, once with HSE06 and twice with dielectric-dependent PBE0, 6 runs (99 atoms): 411 to 823 s each on 16 vCPUs (AMD EPYC, Intel Xeon).", "melt and quench of the insulator on the channel with PET-MAD, 10 runs (268 atoms): 1,290 to 2,405 s each on 16 vCPUs (AMD EPYC).", "r²SCAN relaxation of the stack in our DFT code, 10 runs (364 atoms): 266 to 1,023 s each on 16 vCPUs (AMD EPYC, Intel Xeon)."]}